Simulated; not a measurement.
{"formula": "CaBi", "space_group": "P6_3/mmc", "property": "electron–phonon coupling and superconductivity", "method": {"name": "Harmonic phonons and their coupling to the electrons by linear response in PBEsol, with spin–orbit coupling, and then the isotropic Eliashberg equations, with an assumed μ* of 0.13, the conventional value (arXiv:cond-mat/9604124), which we take at the phonons' root mean square energy", "program": "dft", "known_error": "In our tests on 11 heavy superconductors it gave 0.4 to 3.4 times the measured transition temperatures, and typically 0.8 times."}, "notes": ["The mesh of phonons stands for a supercell 13 Å wide. The electrons' smearing of 0.4 eV, with which the phonons were calculated, can hide a weak charge-density wave. For the sums over the Fermi surface, the phonons and their coupling were interpolated onto a much denser mesh.", "With an eighth of the points on the mesh for the Fermi surface, λ comes out within 1%. The full mesh's density of states is within 3% of the converged one. The phonons' own mesh wasn't refined. At q = (0.5, 0, 0) and q = (0.5, 0, 0.5) in the reciprocal axes of the cell that is given, where a distortion would double the primitive cell, the phonons are merely interpolated, so an instability there could be missed.", "A transition temperature of zero means that none was found down to 0.1 K.", "It's in PBEsol since we don't run r²SCAN's linear response with spin–orbit coupling."], "caution": "Some of these results are doubtful; see the notes after them.", "values": {"electron_phonon_coupling_lambda": 0.24, "lambda_by_the_element_that_moves": {"Ca": 0.09, "Bi": 0.14}, "three_lowest_branches_share_of_lambda_percent": 19, "most_strongly_coupled_share_of_the_zone_that_gives_half_of_lambda_percent": 28, "superconducting_temperature_K": 0.0, "superconducting_temperature_at_other_mu_star_K": {"0.10": 0, "0.16": 0}, "superconducting_temperature_anisotropic_K": 0.0, "sommerfeld_coefficient_with_phonon_enhancement_mJ_per_K2_per_mol_of_formula_units": 1.5, "states_of_both_spins_at_fermi_level_per_eV_per_atom": 0.25, "plasma_energy_eV": 4.3, "root_mean_square_fermi_speed_1e6_m_per_s": 0.96, "coupling_weighted_logarithmic_mean_phonon_energy_meV": 11, "coupling_weighted_root_mean_square_phonon_energy_meV": 13, "lambda_times_mean_square_phonon_energy_meV2": 42, "phonon_energy_below_which_half_of_lambda_lies_meV": 9.7, "highest_phonon_energy_meV": 21}, "structure": {"cell": {"a": 4.895, "c": 6.596}, "sites": [["Ca", "2c", "1/3", "2/3", 0.25], ["Bi", "2a", 0, 0, 0]], "relaxed_in": "r²SCAN+rVV10", "starting_structure": "a calculated one, made by putting other elements into a structure from the Materials Project or the Crystallography Open Database and relaxing it with the learned potential PET-OMat"}, "ground_state": {"method": "r²SCAN+rVV10", "program": "dft", "energy_above_hull_meV_per_atom": 1, "magnetic_order": "none"}, "notes_on_the_results": {"notes": ["The values aren't for the structure given, but for the one to which it relaxes again in PBEsol without dispersion forces or spin–orbit coupling, where its volume is 1.5% smaller.", "The remaining notes are on the crystal's structure and ground state.", "Spin–orbit coupling takes the ground state's density of states at the Fermi level from 0.25 to 0.33 per eV per atom."]}, "run_times": {"this_property": ["PBEsol single point (4 atoms, 100 k-points): 3 s on 4 vCPUs (Intel Xeon Platinum 8488C).", "PBEsol relaxation, 2 runs (4 atoms, 5 steps): 8 s (384 k-points) and 14 s (1,960 k-points) on 4 vCPUs (AMD EPYC).", "PBEsol+SOC DFPT electron–phonon coupling with its ground state, Boltzmann resistivity and Eliashberg equations (4 atoms, 486 k-points, 18-point q-mesh, 9,216-point fine k- and q-mesh): 4.7 min on 60 vCPUs (AMD EPYC).", "Together these used 4.7 vCPU-hours."]}}